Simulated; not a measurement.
{"property": "XPS core-level shifts at a defect", "host": "crystalline InGaZnO₄, with Ga and Zn ordered in rows", "formula": "InGaZnO4", "space_group": "P2/m", "defect": "N on a site of O next to W on a site of In", "symbol": "N_O–W_In(+2)", "charge": 2, "series": ["Core-level shifts of W in crystalline InGaZnO₄, with Ga and Zn ordered in rows", "Core-level shifts of N in crystalline InGaZnO₄, with Ga and Zn ordered in rows", "Core-level shifts of the host's atoms around a guest on a site of O next to W on a site of In in crystalline InGaZnO₄, with Ga and Zn ordered in rows"], "method": "Every value is calculated by DFT, and not measured, in the plane-wave PAW program VASP 6.6.1. The cell has 168 sites, on a lattice from r²SCAN in our DFT code, with one mean-value k-point, a cutoff of 410 eV, a finer grid for the density than usual and the PAW files Ga_d_GW, In_d, N, O, W_sv and Zn. The start is the lowest state of this charge in an earlier search of many sites, shapes and spins, in r²SCAN and HSE06. Its relaxation is in the meta-GGA r²SCAN, as a closed shell. That state's bonds, charges and core levels are used to choose at most three atoms, within 5.5 Å of the defect. On that structure, r²SCAN, the screened hybrid HSE06 and the GGA PBEsol give each one's binding energy as the difference of two total energies (ΔSCF), without and with a whole core hole. Its electron leaves the cell, the valence electrons relax, and the atoms and the other core electrons are held. The hole has no spin, and there is no spin–orbit coupling. Such an energy holds a constant of the PAW file, so only its shift is given, from a reference in the same supercell. Our own code aligns each cell with the perfect one by its far atoms' core levels, and takes out the potential of a charged defect's images, as Kumagai and Oba's point charges (Phys. Rev. B 89, 195205) in the crystal's calculated static permittivity. Bader charges are from critic2, with the smooth valence density summed in the whole density's basins, so they can differ from all-electron ones. The warm-ups start from neutral atoms' density, which in a charged cell draws a harmless warning from VASP's mixer (BRMIX).", "definitions": "A positive shift is to a higher binding energy. It's that between two peaks of one sample, with one Fermi level, in the limit of few defects. A defect that moves the Fermi level also moves all the peaks together, which isn't counted. A charged defect's own potential is counted, with no screening by free carriers or by a nearby defect of the other sign. The initial-state part is from the Kohn–Sham core level in the ground state, and the screening part is the rest, which is negative where the electrons screen the hole better than at the reference. The final state is the one that an SCF with a closed shell reached, and there are no satellites, widths or intensities. Few atoms lie beside a dilute defect, so a shift doesn't show that its peak could be seen. A small v is a vacancy.", "lab_check": "This method missed its lab check, whose mark was a mean miss of 25%. On 36 shifts of a host's atom with one or two known bonds changed, r²SCAN's mean miss was 0.63 eV, or 56% of the measured shifts' mean size (59% in HSE06 and 52% in PBEsol). Of the 34 that were measured at 0.3 eV or more, it gave 33 the right sign and 1 almost no shift, but it gave the smaller shift of Si–H in silicon the wrong sign. All are lines of O, C, Si, Ge or As, so no metal's line was checked, and none was measured at a lone defect in a bulk crystal. They are of the same bond at a surface, at an interface or in a film, where its strain, screening and charge differ. Our shift was too large in 13 of the 14 where our defect was charged (mostly O–H), and too small in 15 of the 22 where it was neutral. On 6 shifts between two forms of a guest, mostly in heavily doped or implanted samples, r²SCAN's mean miss was 2.55 eV (89%), with every sign right. Most of that miss is from two shifts in SiO₂ between forms of opposite charge, which it made about 2.5 times too large.", "known_error": "In our tests in r²SCAN, a cell about twice as large moved 35 shifts at 16 charged defects by a mean 0.02 eV (1.5% of their mean size) and at most 0.08, and 12 shifts at 6 neutral ones by a mean 0.04 eV (6%) and at most 0.15, at a deep defect in silicon. A cutoff of 600 eV with harder PAW files for the light elements moved 20 shifts by a mean 0.01 eV (0.7%). Like atoms' core levels in the perfect cells differ by up to 0.04 eV, and mostly by under 0.01, so a shift of under 0.1 eV means little. Searching 61 defects again, with three times the random moves, found a lower state at 7 of their 183 stable charges (4%).", "lines": [{"line": "W 4f", "atom": "W1", "which": "the defect's own W", "neighbours_in_r²SCAN": "1 N at 1.80 Å and 5 O at 1.95 to 2.35 Å", "Bader_charge_in_r²SCAN_e": 2.87, "against": "the line of W_Ga(+3) in the same crystal", "note": "With the hole in the reference the lowest empty level lies only 0.12 eV in r²SCAN and 0.13 eV in PBEsol above the highest filled one, at this k-point, and the far atoms feel only part of the charge that they do of a hole in the perfect crystal (66% in r²SCAN and 66% in PBEsol). So some charge may have fallen towards that hole, or another final state may lie close by, and this shift is less sure.", "shift_eV": {"r²SCAN": -1.18, "HSE06": -1.3, "PBEsol": -1.13}, "agreement_between_methods": "The three methods agree on the sign. They span 0.17 eV, or 14% of their mean size.", "parts_in_r²SCAN_eV": {"initial_state": -1.06, "screening": -0.12}, "alignment_and_images_included_in_r²SCAN_eV": -0.36, "reference_sites_in_r²SCAN": [{"neighbours": "5 O at 1.79 to 2.10 Å", "Bader_charge_e": 2.94}]}, {"line": "N 1s", "atom": "N2", "which": "the defect's own N", "neighbours_in_r²SCAN": "1 W at 1.80 Å, 1 Ga at 2.05 Å and 2 In at 2.41 to 2.42 Å", "Bader_charge_in_r²SCAN_e": -1.36, "against": "the line of N_O(-1) in the same crystal", "shift_eV": {"r²SCAN": 2.18, "HSE06": 2.39, "PBEsol": 1.92}, "agreement_between_methods": "The three methods agree on the sign. They span 0.47 eV, or 22% of their mean size.", "parts_in_r²SCAN_eV": {"initial_state": 2.38, "screening": -0.2}, "alignment_and_images_included_in_r²SCAN_eV": 0.81, "reference_sites_in_r²SCAN": [{"neighbours": "2 Ga at 1.87 Å and 2 Zn at 1.93 to 2.07 Å", "Bader_charge_e": -1.57}]}, {"line": "O 1s", "atom": "O4", "which": "the O whose bonds the defect changes most, or one of several such, which is on or near a site of its own, 2.0 Å from the nearest part of the defect", "neighbours_in_r²SCAN": "1 W at 1.96 Å, 1 Zn at 2.09 Å and 2 In at 2.27 to 2.31 Å", "Bader_charge_in_r²SCAN_e": -1.23, "against": "the line of O on the same kind of site in the perfect crystal", "shift_eV": {"r²SCAN": 1.21, "HSE06": 1.27, "PBEsol": 1.12}, "shift_from_the_mean_line_of_all_its_sites_eV": {"r²SCAN": 0.98, "HSE06": 1.03, "PBEsol": 0.89}, "agreement_between_methods": "The three methods agree on the sign. They span 0.15 eV, or 12% of their mean size.", "parts_in_r²SCAN_eV": {"initial_state": 1.38, "screening": -0.17}, "alignment_and_images_included_in_r²SCAN_eV": 0.51, "reference_sites_in_r²SCAN": [{"share": 0.25, "neighbours": "2 Ga at 1.88 to 2.15 Å and 2 Zn at 1.97 to 1.98 Å", "Bader_charge_e": -1.3, "shift_from_the_mean_eV": 0.07}, {"share": 0.25, "neighbours": "2 Ga at 1.89 to 1.90 Å and 2 Zn at 1.99 to 2.34 Å", "Bader_charge_e": -1.3, "shift_from_the_mean_eV": 0.27}, {"is_this_atom's": true, "share": 0.25, "neighbours": "1 Zn at 1.98 Å and 3 In at 2.15 to 2.17 Å", "Bader_charge_e": -1.28, "shift_from_the_mean_eV": -0.24}, {"share": 0.25, "neighbours": "1 Ga at 1.94 Å and 3 In at 2.21 to 2.23 Å", "Bader_charge_e": -1.3, "shift_from_the_mean_eV": -0.1}]}], "structure_in_r²SCAN": {"shape": "One W lies on a 6-fold site of In, with 1 N at 1.80 Å and 5 O at 1.95 to 2.35 Å. One N lies on a 4-fold site of O, with 1 W at 1.80 Å, 1 Ga at 2.05 Å and 2 In at 2.41 to 2.42 Å. Those two atoms are 1.80 Å apart. The site of In that holds W is of kind 1 of 2, which has 6 O at 2.17 to 2.23 Å in the perfect crystal. The site of O that holds N is of kind 4 of 4, which has 1 Ga at 1.94 Å and 3 In at 2.21 to 2.23 Å in the perfect crystal.", "largest_force_eV_per_Å": 0.03, "triplet_above_the_closed_shell_at_this_structure_and_k_point_eV": 2.49, "nearest_and_most_shifted_atoms": {"columns": "atom, x, y and z (Å from the defect's middle), Bader charge (e), and initial-state shift (eV; Ga 2p, In 3d, N 1s, O 1s and W 4f) from its own site in the perfect crystal, or for one of the defect's own atoms from its reference", "rows": ["W1 0.641 0.371 0.512 +2.87 -1.06", "N2 -0.641 -0.370 -0.512 -1.36 +2.38", "O3 2.261 -0.336 -0.324 -1.23 +1.37", "O4 0.839 2.129 -0.327 -1.23 +1.38", "O5 -0.662 1.283 1.675 -1.25 +1.32", "O6 0.782 -1.224 1.674 -1.25 +1.32", "Ga7 -0.858 -0.493 -2.545 +1.91 +0.64", "O8 2.359 1.365 1.770 -1.31 +0.51", "In9 -2.572 0.445 0.680 +1.93 +1.01", "In10 -0.896 -2.456 0.692 +1.93 +1.00", "O11 0.751 0.449 -2.823 -1.29 +0.59", "O12 -2.478 0.467 -2.593 -1.30 +0.53", "O13 -0.845 -2.377 -2.602 -1.30 +0.53", "O14 -2.481 -1.435 1.732 -1.27 +0.87", "O15 -2.457 2.308 -0.405 -1.27 +0.86", "O16 0.763 -3.286 -0.406 -1.27 +0.85", "In17 -0.861 3.329 0.676 +1.95 +0.98", "In18 2.449 -2.415 0.673 +1.95 +0.98"]}, "references": {"N_O(-1)": "One N lies on a 4-fold site of O, with 2 Ga at 1.87 Å and 2 Zn at 1.93 to 2.07 Å. The site of O that holds N is of kind 2 of 4, which has 2 Ga at 1.90 Å and 2 Zn at 1.99 to 2.34 Å in the perfect crystal.", "W_Ga(+3)": "One W lies on a 5-fold site of Ga, with 5 O at 1.79 to 2.10 Å."}, "primitive_cell_Å": ["6.6346 0.0248 0.0275", "-1.6479 2.8543 0.0000", "1.6985 0.9806 8.6074"], "supercell_matrix": [[-2, -3, 1], [0, 3, -1], [-1, -3, -1]], "nearest_image_Å": 13.2}, "run_times": ["r²SCAN relaxation in VASP, with core levels and a triplet's single point, 3 runs (168 atoms): 2,508 to 3,899 s each on 16 vCPUs (AMD EPYC, Intel Xeon).", "r²SCAN relaxation of the perfect cell in VASP, with core levels (168 atoms): 1,183 s on 16 vCPUs (AMD EPYC).", "r²SCAN single point in VASP, and its Bader charges in critic2, 4 runs (168 atoms): 670 to 1,279 s each on 16 vCPUs (AMD EPYC).", "r²SCAN single points without a core hole and with each, in VASP, from a semilocal warm-up, 4 runs (168 atoms): 1,189 to 3,239 s each on 16 vCPUs (AMD EPYC).", "HSE06 single point without a core hole, in VASP, from a semilocal warm-up, 4 runs (168 atoms): 2,840 to 4,164 s each on 16 vCPUs (AMD EPYC, Intel Xeon).", "HSE06 single point with a core hole, in VASP, from a semilocal warm-up, 9 runs (168 atoms): 2,747 to 4,525 s each on 16 vCPUs (AMD EPYC, Intel Xeon).", "PBEsol single points without a core hole and with each, in VASP, from a semilocal warm-up, 4 runs (168 atoms): 1,047 to 3,202 s each on 16 vCPUs (AMD EPYC).", "PBEsol single point without a core hole, in VASP, from a semilocal warm-up (168 atoms): 293 s on 16 vCPUs (AMD EPYC)."]}